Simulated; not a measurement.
{"formula": "CsEuPSe4", "space_group": "P2_1/m", "property": "effective masses", "method": {"name": "r²SCAN+rVV10 without spin–orbit coupling or phonons, as the bare bands' conductivity masses, averaged over each edge's carriers at 300 K", "program": "The DFT code and BoltzTraP2 26.3.1", "known_error": "Our tests don't cover masses that fail their checks, or that are from a gap under 0.1 eV."}, "notes": ["Carrier masses, by BoltzTraP2 on the DFT code's bands in r²SCAN+rVV10 without spin–orbit coupling, whose gap is 0.09 eV. They are averaged over the carriers in all of a band edge's valleys at 300 K, with one relaxation time. The figures in these notes are only a guide, and aren't given as values.", "Values are capped at 50 mₑ. A heavier mass is only rough, and the interpolation's noise can make it far too light.", "r²SCAN+rVV10 puts europium's filled 4f states too high, so the holes here may be theirs where a real crystal's aren't.", "The remaining notes are on the crystal's structure and ground state.", "r²SCAN can make the volume of a compound of divalent Eu 5% too small.", "r²SCAN puts europium's filled 4f states too high, so the real gap may be much wider than r²SCAN's.", "r²SCAN+rVV10 can choose the wrong magnetic order, or give one to a crystal that really has none."], "caution": "Some of these results are doubtful; see the notes after them.", "structure": {"cell": {"a": 6.601, "b": 7.06, "c": 9.856, "beta": 110.82}, "sites": [["Cs", "2e", 0.2116, 0.25, 0.422], ["Eu", "2e", 0.2795, 0.25, 0.9608], ["P", "2e", 0.6815, 0.25, 0.812], ["Se", "2e", 0.8744, 0.25, 0.0471], ["Se", "2e", 0.8841, 0.25, 0.6772], ["Se", "4f", 0.4691, 0.5033, 0.7709]], "relaxed_in": "r²SCAN+rVV10", "starting_structure": "a calculated one from the Open Quantum Materials Database"}, "values": {"electron_mass_mₑ": null, "hole_mass_mₑ": null}, "ground_state": {"method": "r²SCAN+rVV10", "program": "dft", "energy_above_hull_meV_per_atom": 0, "magnetic_order": "antiferromagnetic", "kind_of_order_is_decided_in_this_method": false}, "notes_on_the_results": {"notes": ["Electrons: 0.61 mₑ along b, 0.95 at 2° from [10−1] and 1.11 at 22° from [101], with a harmonic mean of 0.83. Their density-of-states mass, with all bands and valleys, is 0.86 mₑ. At the edge's own wavevector, the next band of its spin lies 0.32 eV higher. Among the states within 0.1 eV of the edge, that vertical distance falls to about 0.18 eV.", "Holes: 23.0 mₑ along b, 1600 at 3° from [10−1] and 2800 at 21° from [101], with a harmonic mean of 67. Their density-of-states mass, with all bands and valleys, is 18.8 mₑ. At the edge's own wavevector, the next band of its spin lies 0.07 eV lower. Among the states within 0.1 eV of the edge, that vertical distance falls to zero.", "The magnetic cell is twice as large as the crystal's primitive cell. That folds the bands, so the next band can be the same one, brought from another wavevector.", "With a gap under 0.1 eV the masses are unsure, since a slight error in the levels could close it, or change a light mass greatly.", "The remaining notes are on the crystal's structure and ground state.", "The magnetic order is undecided, since the lowest states are too close to rank with confidence."]}, "run_times": {"this_property": ["r²SCAN+rVV10 single point with band energies, 6 runs (28 atoms, 120 k-points, spin-polarised): from 2.3 min (bands at 1 k-point) to 13 min (bands at 320 k-points) on 16 vCPUs, summing to 34 min.", "BoltzTraP2, band interpolation and Boltzmann transport (28 atoms, 36 bands, 346 irreducible k-points): 8 s on 4 vCPUs (AMD EPYC).", "Together these used 9.0 vCPU-hours."]}}